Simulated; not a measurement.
{"subject": "A step of wet etching: the Si–N bond of Si(NHSiH₃)F₂–NHSiH₃, attacked in water by H₃O⁺ (hydrolysis), with 3 further water molecules", "context": "The cluster is a free molecule that stands for one site of silicon nitride, with no lattice to hold it. The etchant is met in acid baths. Clusters and etchants are crossed systematically, so this needn't be a workable etch, and one step's rate isn't a film's etch rate.", "cluster_smiles": "F[Si:1](F)(N[SiH3])[NH:2][SiH3]", "etchant_smiles": "[OH3+:3]", "numbered_atoms": "1 is the centre, 2 leaves it, and 3 or an atom like it attacks. Protons on N, O, S and halogens are free to move, so the names are of the starting forms.", "total_charge": 1, "method": {"search": "A learned potential (OrbMol-v2), with a correction for the solvent that we fitted to DFT, searched at random for the complexes, intermediates and saddles, with protons passing directly or by way of the other molecules. It kept only paths on which the named etchant breaks the named bond, though a water may bind the centre too, and which leave the cluster's other bonds whole. So an attack by another of the molecules, on another bond or on a capping group may be faster. Most of that search ran on a quicker network that we taught to copy the potential, which then refined the lowest. All structures are closed shells, so no path by way of radicals, or of the solid's own electrons and holes, was searched.", "structures_and_vibrations": "B3LYP-D4 in PySCF, in a C-PCM continuum of water with SMD's radii (but at least 2 Å for metals), then converged the lowest candidates, followed each saddle downhill to both its ends by relaxations in short steps, and gave the vibrations, by differences of its forces. Its basis is def2-SVP on H to F, and def2-TZVP on heavier atoms without the main groups' f functions, with diffuse functions on N, chalcogens and halogens. Every structure, vibration and energy here is from DFT or beyond. ", "energies": "Final energies are single points by PySCF, in the def2-TZVPD basis with density fitting, in SMD's continuum of water at 25 °C, with SMD18's radii for Br and I and at least 2 Å for each metal. Elements past Kr have def2's scalar-relativistic core potentials, and there is no other relativity, no spin–orbit coupling and no counterpoise correction. The second continuum is C-PCM, with 1.2 times the van der Waals radii (1.32 Å for H, and at least 2.4 Å for metals) and no surface tensions. The values in a vacuum are on the same structures. There most ions with two or more negative charges don't bind their last electrons, which only the basis holds in. CCSD(T) is a composite estimate of its basis limit in a vacuum, with ωB97M-V's solvation energy added: Hartree–Fock in quadruple zeta, MP2's correlation extrapolated from triple and quadruple zeta (both by PySCF), and Psi4's DLPNO-CCSD(T) less its local MP2 in triple zeta, with its normal cut-offs, but for a tight one on pairs and looser ones on triples. The bases are jun-cc-pV(n+d)Z for H, B to F and Al to Cl, cc-pwCVnZ for the d block, and aug-cc-pwCVnZ less its highest diffuse shell for the heavier p block, with core potentials from Cu on. The d block's outer cores and the heavier p block's d shells are correlated, and other cores are frozen. On 14 small reactions of ours, the local approximation was 0.014 eV (0.6% of their mean size) from canonical CCSD(T) on average, and at most 0.04 eV (3%), and bound every complex a little too weakly.", "charges_and_bond_orders": "Charges, Wiberg's bond orders (both in intrinsic atomic orbitals) and frontier levels are ωB97M-V's in SMD. Atoms are numbered by their lines in that point's own structure, and angles are in degrees.", "free_energies": "A free energy adds to each method's energy the zero-point and thermal terms of a rigid rotor and harmonic oscillator, with Grimme's free-rotor entropy for soft modes, at 1 mol/L. Each state is the lowest arrangement that was found for it, with no symmetry number or entropy of conformers, so values are for one bond. Changes of conformer and of hydrogen bonds, the moves of protons away from an intermediate's centre or within the reactants' and products' complexes, and a metal's uptake of water are all taken to be fast.", "barriers_and_rates": "The barrier is the largest rise in free energy along the path, from the separate reactants, their complex, or any intermediate that is reached before that rise's top. B3LYP-D4, with estimated thermal terms, judges which minima off the path are so reached. But where such a minimum seemed deep enough to raise the barrier, and its way in lay within about 30 kJ/mol of that top, ωB97M-V at 25 °C settles it for all methods. Every method's barrier is along the path that is lowest by ωB97M-V, which needn't be its own lowest. Rates are Eyring's, with no tunnelling or recrossing. The continuum is that of pure water at 25 °C at every temperature, which is a rough stand-in for a hot or concentrated bath, and its own entropy is counted in the energy. Bringing molecules together costs a gas's entropy here, so a barrier from the separate reactants probably grows too fast with temperature, by roughly 15 kJ/mol in 100 K, and these rates give no reliable activation energy."}, "known_errors": "These calculations missed their check against measurements, in every method. On 31 measured rates of molecules in water, ωB97M-V's barriers are 13 kJ/mol (17%) off on average, which is over a hundredfold in rate. It orders 49 of 53 clearly different pairs of molecules' rates rightly, but its differences are about as far off as the measured ones are large. Against 19 etch rates of Si, Ge and their compounds, each taken as one site's barrier, it's 27 kJ/mol (30%) off, and orders only 16 of 21 clear pairs rightly, so it doesn't predict selectivities. Its 22 activation energies are 30 kJ/mol (51%) too low on average. No molecule tested an oxidation, fluoride's attack on Si, or any bond of Si or Ge but Si–O, and nothing tested HfO₂, ZrO₂, a low-k film or any III–V compound but AlN. For Si–N bonds, ωB97M-V's barriers are 38 kJ/mol (40%) too low on average against six etch rates of silicon nitride, and they wrongly make it faster than silica in dilute HF. Water's own path also runs in such a bath, so a barrier above water's doesn't mean that this etchant slows the step. In our own tests, three new searches in place of the one, with an earlier and less thorough way of following them up, moved 102 barriers by 4 kJ/mol (6%) on average, 13 of them by over 10, and by at most 26. Converging and vibrating the structures again in a triple-zeta basis on every atom moved 21 smaller cases' barriers by 1.2 kJ/mol (1.4%) on average, and by at most 4. The forces leave out the grid's response. Adding it, on a finer grid, moved 34 structures' free energies by 0.3 kJ/mol on average (0.4% of a typical barrier), and by at most 3.", "separate_reactants": {"about": "The zero of every level is the cluster alone at 1 mol/L, and the etchant together with its waters at 1 mol/L, each in the continuum.", "cluster": {"centre": "Si2", "centre's_charge": 1.96, "centre's_neighbours": [{"atoms": "Si2–N6", "group": "NH(Si), which leaves", "length_ang": 1.686, "bond_order": 0.83, "charge": -1.21, "hydrogen_bonds_accepted": 0}, {"atoms": "Si2–F1", "group": "F", "length_ang": 1.614, "bond_order": 0.62, "charge": -0.58, "hydrogen_bonds_accepted": 0, "angle_from_the_leaving_atom": 106}, {"atoms": "Si2–F3", "group": "F", "length_ang": 1.614, "bond_order": 0.62, "charge": -0.58, "hydrogen_bonds_accepted": 0, "angle_from_the_leaving_atom": 114}, {"atoms": "Si2–N4", "group": "NH(Si)", "length_ang": 1.686, "bond_order": 0.83, "charge": -1.21, "hydrogen_bonds_accepted": 0, "angle_from_the_leaving_atom": 114}], "highest_filled_eV": -10.273, "lowest_empty_eV": 0.793}, "etchant_with_its_waters": {"molecules": "H₃O⁺ + 3 H₂O", "highest_filled_eV": -12.24, "imaginary_modes_counted_as_real_per_cm": ["30i"]}}, "mechanism": "associative: the centre takes a new group, and the bond breaks afterwards", "lowest_path_found": [{"point": "the reactants' complex", "molecules": "Si₃H₈N₂F₂ + H₃O⁺ + 3 H₂O", "free_energy_at_25_C_kJ_per_mol": {"ωB97M-V": 37.3, "PBE0-D3(BJ)": 34.0, "r²SCAN-D4": 34.5, "LC-ωPBE-D3(BJ)": 39.1, "ωB97M-V in C-PCM": 41.7}, "energy_without_thermal_terms_by_ωB97M-V_kJ_per_mol": -23.5, "centre": "Si2", "centre's_charge": 1.94, "centre's_neighbours": [{"atoms": "Si2–N6", "group": "NH(Si), which leaves", "length_ang": 1.678, "bond_order": 0.85, "charge": -1.21, "hydrogen_bonds_accepted": 0}, {"atoms": "Si2–F1", "group": "F", "length_ang": 1.622, "bond_order": 0.61, "charge": -0.57, "hydrogen_bonds_accepted": 1, "angle_from_the_leaving_atom": 114}, {"atoms": "Si2–F3", "group": "F", "length_ang": 1.621, "bond_order": 0.61, "charge": -0.57, "hydrogen_bonds_accepted": 1, "angle_from_the_leaving_atom": 107}, {"atoms": "Si2–N4", "group": "NH(Si)", "length_ang": 1.684, "bond_order": 0.85, "charge": -1.2, "hydrogen_bonds_accepted": 0, "angle_from_the_leaving_atom": 115}]}, {"point": "saddle 1", "what": "Between the two ends of its descents, Si2–O9 forms.", "unstable_mode_per_cm": "34i", "that_mode_mostly_changes": ["Si2–O9"], "free_energy_at_25_C_kJ_per_mol": {"ωB97M-V": 59.0, "PBE0-D3(BJ)": 58.6, "r²SCAN-D4": 58.1, "LC-ωPBE-D3(BJ)": 62.2, "ωB97M-V in C-PCM": 53.4}, "energy_without_thermal_terms_by_ωB97M-V_kJ_per_mol": -2.3, "centre": "Si2", "centre's_charge": 1.99, "centre's_neighbours": [{"atoms": "Si2–N6", "group": "NH₂(Si), which leaves", "length_ang": 1.788, "bond_order": 0.61, "charge": -1.0, "hydrogen_bonds_accepted": 0}, {"atoms": "Si2–F1", "group": "F", "length_ang": 1.592, "bond_order": 0.67, "charge": -0.56, "hydrogen_bonds_accepted": 0, "angle_from_the_leaving_atom": 106}, {"atoms": "Si2–F3", "group": "F", "length_ang": 1.599, "bond_order": 0.64, "charge": -0.57, "hydrogen_bonds_accepted": 0, "angle_from_the_leaving_atom": 102}, {"atoms": "Si2–N4", "group": "NH(Si)", "length_ang": 1.666, "bond_order": 0.89, "charge": -1.19, "hydrogen_bonds_accepted": 0, "angle_from_the_leaving_atom": 116}, {"atoms": "Si2–O9", "group": "OH₂", "length_ang": 2.894, "bond_order": 0.06, "charge": -0.79, "hydrogen_bonds_accepted": 1, "angle_from_the_leaving_atom": 67}]}, {"point": "intermediate 1", "what": "an adduct", "molecules": "Si₃H₁₁N₂OF₂⁺ + 3 H₂O", "free_energy_at_25_C_kJ_per_mol": {"ωB97M-V": 24.6, "PBE0-D3(BJ)": 25.2, "r²SCAN-D4": 18.7, "LC-ωPBE-D3(BJ)": 23.3, "ωB97M-V in C-PCM": 22.5}, "energy_without_thermal_terms_by_ωB97M-V_kJ_per_mol": -47.4, "centre": "Si2", "centre's_charge": 1.91, "centre's_neighbours": [{"atoms": "Si2–N6", "group": "NH₂(Si), which leaves", "length_ang": 1.86, "bond_order": 0.52, "charge": -0.95, "hydrogen_bonds_accepted": 0}, {"atoms": "Si2–F1", "group": "F", "length_ang": 1.683, "bond_order": 0.51, "charge": -0.64, "hydrogen_bonds_accepted": 0, "angle_from_the_leaving_atom": 88}, {"atoms": "Si2–F3", "group": "F", "length_ang": 1.693, "bond_order": 0.5, "charge": -0.63, "hydrogen_bonds_accepted": 0, "angle_from_the_leaving_atom": 89}, {"atoms": "Si2–N4", "group": "NH(Si)", "length_ang": 1.705, "bond_order": 0.83, "charge": -1.17, "hydrogen_bonds_accepted": 0, "angle_from_the_leaving_atom": 120}, {"atoms": "Si2–O11", "group": "OH₂", "length_ang": 1.725, "bond_order": 0.59, "charge": -0.72, "hydrogen_bonds_accepted": 0, "angle_from_the_leaving_atom": 112}], "imaginary_modes_counted_as_real_per_cm": ["74i"]}, {"point": "saddle 2", "what": "Between the two ends of its descents, H27 moves from O11 to O10.", "unstable_mode_per_cm": "480i", "that_mode_mostly_changes": ["O11–H27", "O10–H27"], "free_energy_at_25_C_kJ_per_mol": {"ωB97M-V": 19.7, "PBE0-D3(BJ)": 19.0, "r²SCAN-D4": 11.4, "LC-ωPBE-D3(BJ)": 17.4, "ωB97M-V in C-PCM": 20.0}, "energy_without_thermal_terms_by_ωB97M-V_kJ_per_mol": -44.7, "note": "By ωB97M-V, with the thermal terms, it lies under a neighbouring minimum, and so is no barrier from that side.", "centre": "Si2", "centre's_charge": 1.91, "centre's_neighbours": [{"atoms": "Si2–N6", "group": "NH₂(Si), which leaves", "length_ang": 1.868, "bond_order": 0.51, "charge": -0.95, "hydrogen_bonds_accepted": 0}, {"atoms": "Si2–F1", "group": "F", "length_ang": 1.691, "bond_order": 0.51, "charge": -0.65, "hydrogen_bonds_accepted": 0, "angle_from_the_leaving_atom": 88}, {"atoms": "Si2–F3", "group": "F", "length_ang": 1.703, "bond_order": 0.49, "charge": -0.63, "hydrogen_bonds_accepted": 0, "angle_from_the_leaving_atom": 88}, {"atoms": "Si2–N4", "group": "NH(Si)", "length_ang": 1.709, "bond_order": 0.82, "charge": -1.17, "hydrogen_bonds_accepted": 0, "angle_from_the_leaving_atom": 119}, {"atoms": "Si2–O11", "group": "OH", "length_ang": 1.7, "bond_order": 0.64, "charge": -0.78, "hydrogen_bonds_accepted": 1, "angle_from_the_leaving_atom": 112}], "other_changing_bonds": [{"atoms": "O10–H27", "length_ang": 1.201, "bond_order": 0.42}, {"atoms": "O11–H27", "length_ang": 1.213, "bond_order": 0.41}], "other_imaginary_modes_counted_as_real_per_cm": ["52i", "8i"]}, {"point": "intermediate 2", "what": "an adduct", "molecules": "Si₃H₁₀N₂OF₂ + H₃O⁺ + 2 H₂O", "free_energy_at_25_C_kJ_per_mol": {"ωB97M-V": 25.8, "PBE0-D3(BJ)": 26.1, "r²SCAN-D4": 20.1, "LC-ωPBE-D3(BJ)": 26.4, "ωB97M-V in C-PCM": 32.0}, "energy_without_thermal_terms_by_ωB97M-V_kJ_per_mol": -57.2, "centre": "Si2", "centre's_charge": 1.9, "centre's_neighbours": [{"atoms": "Si2–N6", "group": "NH₂(Si), which leaves", "length_ang": 1.874, "bond_order": 0.51, "charge": -0.95, "hydrogen_bonds_accepted": 0}, {"atoms": "Si2–F1", "group": "F", "length_ang": 1.706, "bond_order": 0.49, "charge": -0.63, "hydrogen_bonds_accepted": 0, "angle_from_the_leaving_atom": 88}, {"atoms": "Si2–F3", "group": "F", "length_ang": 1.72, "bond_order": 0.47, "charge": -0.61, "hydrogen_bonds_accepted": 1, "angle_from_the_leaving_atom": 87}, {"atoms": "Si2–N4", "group": "NH(Si)", "length_ang": 1.707, "bond_order": 0.82, "charge": -1.18, "hydrogen_bonds_accepted": 0, "angle_from_the_leaving_atom": 119}, {"atoms": "Si2–O8", "group": "OH", "length_ang": 1.685, "bond_order": 0.68, "charge": -0.84, "hydrogen_bonds_accepted": 1, "angle_from_the_leaving_atom": 113}]}, {"point": "saddle 3", "what": "Between the two ends of its descents, Si2–N6 breaks.", "unstable_mode_per_cm": "55i", "that_mode_mostly_changes": ["Si2–N6"], "free_energy_at_25_C_kJ_per_mol": {"ωB97M-V": 32.4, "PBE0-D3(BJ)": 33.5, "r²SCAN-D4": 25.7, "LC-ωPBE-D3(BJ)": 37.5, "ωB97M-V in C-PCM": 36.0}, "energy_without_thermal_terms_by_ωB97M-V_kJ_per_mol": -28.4, "centre": "Si2", "centre's_charge": 1.99, "centre's_neighbours": [{"atoms": "Si2–N6", "group": "NH₂(Si), which leaves", "length_ang": 3.004, "bond_order": 0.07, "charge": -1.02, "hydrogen_bonds_accepted": 0}, {"atoms": "Si2–F1", "group": "F", "length_ang": 1.607, "bond_order": 0.63, "charge": -0.58, "hydrogen_bonds_accepted": 0, "angle_from_the_leaving_atom": 174}, {"atoms": "Si2–F3", "group": "F", "length_ang": 1.615, "bond_order": 0.61, "charge": -0.56, "hydrogen_bonds_accepted": 1, "angle_from_the_leaving_atom": 75}, {"atoms": "Si2–N4", "group": "NH(Si)", "length_ang": 1.678, "bond_order": 0.84, "charge": -1.2, "hydrogen_bonds_accepted": 0, "angle_from_the_leaving_atom": 79}, {"atoms": "Si2–O10", "group": "OH", "length_ang": 1.628, "bond_order": 0.76, "charge": -0.87, "hydrogen_bonds_accepted": 1, "angle_from_the_leaving_atom": 75}], "other_imaginary_modes_counted_as_real_per_cm": ["23i"]}, {"point": "the products' complex", "molecules": "Si₂H₇NO₂F₂ + SiH₆N⁺ + 2 H₂O", "free_energy_at_25_C_kJ_per_mol": {"ωB97M-V": -42.2, "PBE0-D3(BJ)": -37.9, "r²SCAN-D4": -44.0, "LC-ωPBE-D3(BJ)": -41.1, "ωB97M-V in C-PCM": -47.6}, "energy_without_thermal_terms_by_ωB97M-V_kJ_per_mol": -123.0, "centre": "Si2", "centre's_charge": 1.95, "centre's_neighbours": [{"atoms": "Si2–N6", "group": "NH₃(Si), which leaves", "length_ang": 4.306, "bond_order": 0, "charge": -0.8, "hydrogen_bonds_accepted": 0}, {"atoms": "Si2–F1", "group": "F", "length_ang": 1.689, "bond_order": 0.54, "charge": -0.63, "hydrogen_bonds_accepted": 0}, {"atoms": "Si2–F3", "group": "F", "length_ang": 1.639, "bond_order": 0.58, "charge": -0.59, "hydrogen_bonds_accepted": 0}, {"atoms": "Si2–N4", "group": "NH₂(Si)", "length_ang": 1.956, "bond_order": 0.43, "charge": -0.95, "hydrogen_bonds_accepted": 0}, {"atoms": "Si2–O9", "group": "OH", "length_ang": 1.669, "bond_order": 0.69, "charge": -0.88, "hydrogen_bonds_accepted": 1}, {"atoms": "Si2–O10", "group": "OH", "length_ang": 1.657, "bond_order": 0.73, "charge": -0.91, "hydrogen_bonds_accepted": 0}]}], "barrier": {"at_25_C_kJ_per_mol": {"ωB97M-V": 59.0, "PBE0-D3(BJ)": 58.6, "r²SCAN-D4": 58.1, "LC-ωPBE-D3(BJ)": 62.2, "ωB97M-V in C-PCM": 53.4}, "range_over_the_methods_kJ_per_mol": 8.8, "that_range_as_percent_of_ωB97M-V's_barrier": 15, "by_ωB97M-V_it_runs": "from the separate reactants to saddle 1", "its_parts_by_ωB97M-V_kJ_per_mol": {"energy_in_a_vacuum": -49.6, "the_continuum": 47.3, "zero_point_energy": 8.3, "thermal_enthalpy": 0.3, "minus_T_times_entropy": 52.8}, "the_same_rise_by_the_structures'_B3LYP-D4_kJ_per_mol": 58.4}, "rates": [{"celsius": 25, "barrier_by_ωB97M-V_kJ_per_mol": 59.0, "log10_of_the_rate_per_second_with_1_mol_per_L_of_etchant": {"ωB97M-V": 2.5, "PBE0-D3(BJ)": 2.5, "r²SCAN-D4": 2.6, "LC-ωPBE-D3(BJ)": 1.9, "ωB97M-V in C-PCM": 3.4}, "log10_of_the_dilute_rate_constant_from_the_separate_reactants_by_ωB97M-V_L_per_mol_s": 2.5}, {"celsius": 80, "barrier_by_ωB97M-V_kJ_per_mol": 68.7, "log10_of_the_rate_per_second_with_1_mol_per_L_of_etchant": {"ωB97M-V": 2.7, "PBE0-D3(BJ)": 2.8, "r²SCAN-D4": 2.8, "LC-ωPBE-D3(BJ)": 2.2, "ωB97M-V in C-PCM": 3.5}}, {"celsius": 160, "barrier_by_ωB97M-V_kJ_per_mol": 82.7, "log10_of_the_rate_per_second_with_1_mol_per_L_of_etchant": {"ωB97M-V": 3.0, "PBE0-D3(BJ)": 3.0, "r²SCAN-D4": 3.1, "LC-ωPBE-D3(BJ)": 2.6, "ωB97M-V in C-PCM": 3.6}}], "another_path": {"mechanism": "associative: the centre takes a new group, and the bond breaks afterwards", "points": ["the reactants' complex", "saddle 1", "intermediate 1", "saddle 2", "intermediate 2", {"point": "saddle 4", "what": "Between the two ends of its descents, H20 moves from O8 to N4 and H26 moves from O10 to O8.", "unstable_mode_per_cm": "864i", "that_mode_mostly_changes": ["N4–H20", "O8–H20"], "free_energy_at_25_C_kJ_per_mol": {"ωB97M-V": 34.2, "PBE0-D3(BJ)": 28.7, "r²SCAN-D4": 21.6, "LC-ωPBE-D3(BJ)": 31.3, "ωB97M-V in C-PCM": 37.1}, "energy_without_thermal_terms_by_ωB97M-V_kJ_per_mol": -42.8, "centre": "Si2", "centre's_charge": 1.92, "centre's_neighbours": [{"atoms": "Si2–N6", "group": "NH₂(Si), which leaves", "length_ang": 1.958, "bond_order": 0.45, "charge": -0.94, "hydrogen_bonds_accepted": 0}, {"atoms": "Si2–F1", "group": "F", "length_ang": 1.63, "bond_order": 0.6, "charge": -0.59, "hydrogen_bonds_accepted": 0, "angle_from_the_leaving_atom": 87}, {"atoms": "Si2–F3", "group": "F", "length_ang": 1.686, "bond_order": 0.53, "charge": -0.61, "hydrogen_bonds_accepted": 0, "angle_from_the_leaving_atom": 178}, {"atoms": "Si2–N4", "group": "NH(Si)", "length_ang": 1.787, "bond_order": 0.65, "charge": -1.08, "hydrogen_bonds_accepted": 1, "angle_from_the_leaving_atom": 91}, {"atoms": "Si2–O9", "group": "OH", "length_ang": 1.662, "bond_order": 0.72, "charge": -0.87, "hydrogen_bonds_accepted": 1, "angle_from_the_leaving_atom": 86}], "other_changing_bonds": [{"atoms": "N4–H20", "length_ang": 1.342, "bond_order": 0.38}, {"atoms": "O8–H20", "length_ang": 1.186, "bond_order": 0.45}, {"atoms": "O8–H26", "length_ang": 1.021, "bond_order": 0.66}, {"atoms": "O10–H26", "length_ang": 1.565, "bond_order": 0.17}]}, {"point": "intermediate 3", "what": "an adduct", "molecules": "Si₃H₁₁N₂OF₂⁺ + 3 H₂O", "free_energy_at_25_C_kJ_per_mol": {"ωB97M-V": -3.4, "PBE0-D3(BJ)": -0.7, "r²SCAN-D4": -6.5, "LC-ωPBE-D3(BJ)": -2.8, "ωB97M-V in C-PCM": -8.8}, "energy_without_thermal_terms_by_ωB97M-V_kJ_per_mol": -80.6, "centre": "Si2", "centre's_charge": 1.94, "centre's_neighbours": [{"atoms": "Si2–N6", "group": "NH₂(Si), which leaves", "length_ang": 1.935, "bond_order": 0.47, "charge": -0.93, "hydrogen_bonds_accepted": 0}, {"atoms": "Si2–F1", "group": "F", "length_ang": 1.626, "bond_order": 0.6, "charge": -0.59, "hydrogen_bonds_accepted": 0, "angle_from_the_leaving_atom": 89}, {"atoms": "Si2–F3", "group": "F", "length_ang": 1.631, "bond_order": 0.58, "charge": -0.59, "hydrogen_bonds_accepted": 0, "angle_from_the_leaving_atom": 88}, {"atoms": "Si2–N4", "group": "NH₂(Si)", "length_ang": 1.924, "bond_order": 0.49, "charge": -0.94, "hydrogen_bonds_accepted": 0, "angle_from_the_leaving_atom": 175}, {"atoms": "Si2–O9", "group": "OH", "length_ang": 1.619, "bond_order": 0.81, "charge": -0.92, "hydrogen_bonds_accepted": 0, "angle_from_the_leaving_atom": 89}]}, {"point": "saddle 5", "what": "Between the two ends of its descents, Si2–O9 forms.", "unstable_mode_per_cm": "68i", "that_mode_mostly_changes": ["Si2–O9"], "free_energy_at_25_C_kJ_per_mol": {"ωB97M-V": 19.9, "PBE0-D3(BJ)": 29.2, "r²SCAN-D4": 20.2, "LC-ωPBE-D3(BJ)": 24.3, "ωB97M-V in C-PCM": 13.8}, "energy_without_thermal_terms_by_ωB97M-V_kJ_per_mol": -61.3, "centre": "Si2", "centre's_charge": 1.91, "centre's_neighbours": [{"atoms": "Si2–N6", "group": "NH₂(Si), which leaves", "length_ang": 1.913, "bond_order": 0.51, "charge": -0.94, "hydrogen_bonds_accepted": 0}, {"atoms": "Si2–F1", "group": "F", "length_ang": 1.642, "bond_order": 0.57, "charge": -0.6, "hydrogen_bonds_accepted": 0, "angle_from_the_leaving_atom": 88}, {"atoms": "Si2–F3", "group": "F", "length_ang": 1.646, "bond_order": 0.57, "charge": -0.59, "hydrogen_bonds_accepted": 0, "angle_from_the_leaving_atom": 88}, {"atoms": "Si2–N4", "group": "NH₂(Si)", "length_ang": 1.904, "bond_order": 0.51, "charge": -0.93, "hydrogen_bonds_accepted": 0, "angle_from_the_leaving_atom": 168}, {"atoms": "Si2–O9", "group": "OH₂", "length_ang": 2.79, "bond_order": 0.09, "charge": -0.74, "hydrogen_bonds_accepted": 1, "angle_from_the_leaving_atom": 86}, {"atoms": "Si2–O10", "group": "OH", "length_ang": 1.645, "bond_order": 0.73, "charge": -0.9, "hydrogen_bonds_accepted": 0, "angle_from_the_leaving_atom": 99}]}, {"point": "intermediate 4", "what": "an adduct", "molecules": "Si₃H₁₃N₂O₂F₂⁺ + 2 H₂O", "free_energy_at_25_C_kJ_per_mol": {"ωB97M-V": -15.2, "PBE0-D3(BJ)": -9.9, "r²SCAN-D4": -19.3, "LC-ωPBE-D3(BJ)": -19.1, "ωB97M-V in C-PCM": -16.3}, "energy_without_thermal_terms_by_ωB97M-V_kJ_per_mol": -108.6, "centre": "Si2", "centre's_charge": 1.89, "centre's_neighbours": [{"atoms": "Si2–N6", "group": "NH₂(Si), which leaves", "length_ang": 1.948, "bond_order": 0.46, "charge": -0.92, "hydrogen_bonds_accepted": 0}, {"atoms": "Si2–F1", "group": "F", "length_ang": 1.68, "bond_order": 0.53, "charge": -0.63, "hydrogen_bonds_accepted": 0, "angle_from_the_leaving_atom": 90}, {"atoms": "Si2–F3", "group": "F", "length_ang": 1.684, "bond_order": 0.53, "charge": -0.63, "hydrogen_bonds_accepted": 0, "angle_from_the_leaving_atom": 88}, {"atoms": "Si2–N4", "group": "NH₂(Si)", "length_ang": 1.948, "bond_order": 0.46, "charge": -0.92, "hydrogen_bonds_accepted": 0, "angle_from_the_leaving_atom": 175}, {"atoms": "Si2–O9", "group": "OH₂", "length_ang": 1.823, "bond_order": 0.45, "charge": -0.71, "hydrogen_bonds_accepted": 0, "angle_from_the_leaving_atom": 89}, {"atoms": "Si2–O10", "group": "OH", "length_ang": 1.72, "bond_order": 0.58, "charge": -0.88, "hydrogen_bonds_accepted": 1, "angle_from_the_leaving_atom": 92}]}, {"point": "saddle 6", "what": "Between the two ends of its descents, Si2–N6 breaks and H23 moves from O9 to O11.", "unstable_mode_per_cm": "108i", "that_mode_mostly_changes": ["Si2–N6"], "free_energy_at_25_C_kJ_per_mol": {"ωB97M-V": 25.6, "PBE0-D3(BJ)": 30.1, "r²SCAN-D4": 17.4, "LC-ωPBE-D3(BJ)": 28.0, "ωB97M-V in C-PCM": 27.9}, "energy_without_thermal_terms_by_ωB97M-V_kJ_per_mol": -55.8, "centre": "Si2", "centre's_charge": 1.94, "centre's_neighbours": [{"atoms": "Si2–N6", "group": "NH₂(Si), which leaves", "length_ang": 2.956, "bond_order": 0.07, "charge": -1.02, "hydrogen_bonds_accepted": 0}, {"atoms": "Si2–F1", "group": "F", "length_ang": 1.661, "bond_order": 0.54, "charge": -0.62, "hydrogen_bonds_accepted": 0, "angle_from_the_leaving_atom": 81}, {"atoms": "Si2–F3", "group": "F", "length_ang": 1.679, "bond_order": 0.53, "charge": -0.61, "hydrogen_bonds_accepted": 0, "angle_from_the_leaving_atom": 82}, {"atoms": "Si2–N4", "group": "NH₂(Si)", "length_ang": 1.907, "bond_order": 0.5, "charge": -0.93, "hydrogen_bonds_accepted": 0, "angle_from_the_leaving_atom": 73}, {"atoms": "Si2–O9", "group": "OH", "length_ang": 1.705, "bond_order": 0.65, "charge": -0.83, "hydrogen_bonds_accepted": 1, "angle_from_the_leaving_atom": 75}, {"atoms": "Si2–O10", "group": "OH", "length_ang": 1.667, "bond_order": 0.69, "charge": -0.88, "hydrogen_bonds_accepted": 1, "angle_from_the_leaving_atom": 175}], "other_changing_bonds": [{"atoms": "O9–H23", "length_ang": 1.491, "bond_order": 0.2}, {"atoms": "O11–H23", "length_ang": 1.043, "bond_order": 0.62}]}, "the products' complex"], "barrier_at_25_C_kJ_per_mol": {"ωB97M-V": 59.0, "PBE0-D3(BJ)": 58.6, "r²SCAN-D4": 58.1, "LC-ωPBE-D3(BJ)": 62.2, "ωB97M-V in C-PCM": 53.4}}, "a_third_path": {"mechanism": "associative: the centre takes a new group, and the bond breaks afterwards", "points": ["the reactants' complex", {"point": "saddle 7", "what": "Between the two ends of its descents, Si2–O10 forms.", "unstable_mode_per_cm": "33i", "that_mode_mostly_changes": ["Si2–O10"], "free_energy_at_25_C_kJ_per_mol": {"ωB97M-V": 58.5, "PBE0-D3(BJ)": 58.8, "r²SCAN-D4": 55.9, "LC-ωPBE-D3(BJ)": 62.4, "ωB97M-V in C-PCM": 66.2}, "energy_without_thermal_terms_by_ωB97M-V_kJ_per_mol": -12.1, "centre": "Si2", "centre's_charge": 1.93, "centre's_neighbours": [{"atoms": "Si2–N6", "group": "NH(Si), which leaves", "length_ang": 1.725, "bond_order": 0.75, "charge": -1.17, "hydrogen_bonds_accepted": 1}, {"atoms": "Si2–F1", "group": "F", "length_ang": 1.61, "bond_order": 0.63, "charge": -0.57, "hydrogen_bonds_accepted": 0, "angle_from_the_leaving_atom": 112}, {"atoms": "Si2–F3", "group": "F", "length_ang": 1.634, "bond_order": 0.58, "charge": -0.59, "hydrogen_bonds_accepted": 0, "angle_from_the_leaving_atom": 101}, {"atoms": "Si2–N4", "group": "NH(Si)", "length_ang": 1.691, "bond_order": 0.83, "charge": -1.19, "hydrogen_bonds_accepted": 0, "angle_from_the_leaving_atom": 122}, {"atoms": "Si2–O10", "group": "OH₂", "length_ang": 2.523, "bond_order": 0.14, "charge": -0.76, "hydrogen_bonds_accepted": 0, "angle_from_the_leaving_atom": 78}]}, {"point": "intermediate 5", "what": "an adduct", "molecules": "Si₃H₁₀N₂OF₂ + H₃O⁺ + 2 H₂O", "free_energy_at_25_C_kJ_per_mol": {"ωB97M-V": 56.5, "PBE0-D3(BJ)": 55.9, "r²SCAN-D4": 52.1, "LC-ωPBE-D3(BJ)": 57.8, "ωB97M-V in C-PCM": 67.7}, "energy_without_thermal_terms_by_ωB97M-V_kJ_per_mol": -21.7, "centre": "Si2", "centre's_charge": 1.89, "centre's_neighbours": [{"atoms": "Si2–N6", "group": "NH(Si), which leaves", "length_ang": 1.745, "bond_order": 0.72, "charge": -1.16, "hydrogen_bonds_accepted": 1}, {"atoms": "Si2–F1", "group": "F", "length_ang": 1.629, "bond_order": 0.61, "charge": -0.59, "hydrogen_bonds_accepted": 0, "angle_from_the_leaving_atom": 116}, {"atoms": "Si2–F3", "group": "F", "length_ang": 1.682, "bond_order": 0.51, "charge": -0.61, "hydrogen_bonds_accepted": 0, "angle_from_the_leaving_atom": 94}, {"atoms": "Si2–N4", "group": "NH(Si)", "length_ang": 1.708, "bond_order": 0.8, "charge": -1.19, "hydrogen_bonds_accepted": 0, "angle_from_the_leaving_atom": 124}, {"atoms": "Si2–O9", "group": "OH₂", "length_ang": 2.012, "bond_order": 0.34, "charge": -0.7, "hydrogen_bonds_accepted": 0, "angle_from_the_leaving_atom": 86}]}, {"point": "saddle 8", "what": "Between the two ends of its descents, H26 moves from O10 to N6.", "unstable_mode_per_cm": "814i", "that_mode_mostly_changes": ["N6–H26", "O10–H26"], "free_energy_at_25_C_kJ_per_mol": {"ωB97M-V": 60.0, "PBE0-D3(BJ)": 55.3, "r²SCAN-D4": 49.8, "LC-ωPBE-D3(BJ)": 57.2, "ωB97M-V in C-PCM": 64.8}, "energy_without_thermal_terms_by_ωB97M-V_kJ_per_mol": -11.3, "centre": "Si2", "centre's_charge": 1.91, "centre's_neighbours": [{"atoms": "Si2–N6", "group": "NH(Si), which leaves", "length_ang": 1.782, "bond_order": 0.64, "charge": -1.09, "hydrogen_bonds_accepted": 1}, {"atoms": "Si2–F1", "group": "F", "length_ang": 1.677, "bond_order": 0.53, "charge": -0.62, "hydrogen_bonds_accepted": 0, "angle_from_the_leaving_atom": 93}, {"atoms": "Si2–F3", "group": "F", "length_ang": 1.628, "bond_order": 0.61, "charge": -0.58, "hydrogen_bonds_accepted": 0, "angle_from_the_leaving_atom": 115}, {"atoms": "Si2–N4", "group": "NH(Si)", "length_ang": 1.702, "bond_order": 0.82, "charge": -1.18, "hydrogen_bonds_accepted": 0, "angle_from_the_leaving_atom": 122}, {"atoms": "Si2–O11", "group": "OH₂", "length_ang": 1.959, "bond_order": 0.35, "charge": -0.69, "hydrogen_bonds_accepted": 0, "angle_from_the_leaving_atom": 86}], "other_changing_bonds": [{"atoms": "N6–H26", "length_ang": 1.356, "bond_order": 0.37}, {"atoms": "O10–H26", "length_ang": 1.174, "bond_order": 0.46}]}, "intermediate 1", "saddle 2", "intermediate 2", "saddle 3", "the products' complex"], "barrier_at_25_C_kJ_per_mol": {"ωB97M-V": 60.0, "PBE0-D3(BJ)": 58.8, "r²SCAN-D4": 55.9, "LC-ωPBE-D3(BJ)": 62.4, "ωB97M-V in C-PCM": 67.7}}, "other_minima": [{"point": "intermediate 6", "what": "an adduct", "molecules": "Si₃H₁₂N₂O₂F₂ + H₃O⁺ + H₂O", "free_energy_at_25_C_kJ_per_mol": {"ωB97M-V": -12.6, "PBE0-D3(BJ)": -10.4, "r²SCAN-D4": -21.7, "LC-ωPBE-D3(BJ)": -18.0, "ωB97M-V in C-PCM": -12.5}, "energy_without_thermal_terms_by_ωB97M-V_kJ_per_mol": -102.6, "centre": "Si2", "centre's_charge": 1.88, "centre's_neighbours": [{"atoms": "Si2–N6", "group": "NH₂(Si), which leaves", "length_ang": 1.96, "bond_order": 0.45, "charge": -0.92, "hydrogen_bonds_accepted": 0}, {"atoms": "Si2–F1", "group": "F", "length_ang": 1.696, "bond_order": 0.52, "charge": -0.64, "hydrogen_bonds_accepted": 0, "angle_from_the_leaving_atom": 89}, {"atoms": "Si2–F3", "group": "F", "length_ang": 1.697, "bond_order": 0.52, "charge": -0.64, "hydrogen_bonds_accepted": 0, "angle_from_the_leaving_atom": 88}, {"atoms": "Si2–N4", "group": "NH₂(Si)", "length_ang": 1.959, "bond_order": 0.45, "charge": -0.92, "hydrogen_bonds_accepted": 0, "angle_from_the_leaving_atom": 175}, {"atoms": "Si2–O9", "group": "OH", "length_ang": 1.761, "bond_order": 0.53, "charge": -0.82, "hydrogen_bonds_accepted": 1, "angle_from_the_leaving_atom": 91}, {"atoms": "Si2–O10", "group": "OH", "length_ang": 1.734, "bond_order": 0.56, "charge": -0.87, "hydrogen_bonds_accepted": 1, "angle_from_the_leaving_atom": 92}]}], "ways_into_side_wells": [{"from": "an adduct", "to": "an adduct", "point": "saddle 9", "what": "Between the two ends of its descents, H25 moves from O10 to O8.", "unstable_mode_per_cm": "454i", "that_mode_mostly_changes": ["O8–H25", "O10–H25"], "free_energy_at_25_C_kJ_per_mol": {"ωB97M-V": 25.9, "PBE0-D3(BJ)": 24.9, "r²SCAN-D4": 15.4, "LC-ωPBE-D3(BJ)": 25.2, "ωB97M-V in C-PCM": 28.5}, "energy_without_thermal_terms_by_ωB97M-V_kJ_per_mol": -45.7, "centre": "Si2", "centre's_charge": 1.91, "centre's_neighbours": [{"atoms": "Si2–N6", "group": "NH(Si), which leaves", "length_ang": 1.707, "bond_order": 0.81, "charge": -1.19, "hydrogen_bonds_accepted": 0}, {"atoms": "Si2–F1", "group": "F", "length_ang": 1.679, "bond_order": 0.53, "charge": -0.62, "hydrogen_bonds_accepted": 0, "angle_from_the_leaving_atom": 93}, {"atoms": "Si2–F3", "group": "F", "length_ang": 1.64, "bond_order": 0.58, "charge": -0.59, "hydrogen_bonds_accepted": 0, "angle_from_the_leaving_atom": 122}, {"atoms": "Si2–N4", "group": "NH₂(Si)", "length_ang": 1.999, "bond_order": 0.43, "charge": -0.94, "hydrogen_bonds_accepted": 0, "angle_from_the_leaving_atom": 92}, {"atoms": "Si2–O10", "group": "OH₂", "length_ang": 1.689, "bond_order": 0.62, "charge": -0.78, "hydrogen_bonds_accepted": 0, "angle_from_the_leaving_atom": 123}], "other_changing_bonds": [{"atoms": "O8–H25", "length_ang": 1.231, "bond_order": 0.39}, {"atoms": "O10–H25", "length_ang": 1.18, "bond_order": 0.43}]}, {"from": "an adduct", "to": "intermediate 3", "point": "saddle 10", "what": "Between the two ends of its descents, H23 moves from O9 to O10 and H25 moves from O10 to N6.", "unstable_mode_per_cm": "969i", "that_mode_mostly_changes": ["N6–H25", "O10–H25"], "free_energy_at_25_C_kJ_per_mol": {"ωB97M-V": 31.8, "PBE0-D3(BJ)": 26.6, "r²SCAN-D4": 19.9, "LC-ωPBE-D3(BJ)": 27.2, "ωB97M-V in C-PCM": 31.7}, "energy_without_thermal_terms_by_ωB97M-V_kJ_per_mol": -38.2, "centre": "Si2", "centre's_charge": 1.92, "centre's_neighbours": [{"atoms": "Si2–N6", "group": "NH(Si), which leaves", "length_ang": 1.788, "bond_order": 0.64, "charge": -1.07, "hydrogen_bonds_accepted": 1}, {"atoms": "Si2–F1", "group": "F", "length_ang": 1.628, "bond_order": 0.61, "charge": -0.58, "hydrogen_bonds_accepted": 0, "angle_from_the_leaving_atom": 114}, {"atoms": "Si2–F3", "group": "F", "length_ang": 1.702, "bond_order": 0.5, "charge": -0.59, "hydrogen_bonds_accepted": 1, "angle_from_the_leaving_atom": 90}, {"atoms": "Si2–N4", "group": "NH₂(Si)", "length_ang": 1.964, "bond_order": 0.45, "charge": -0.94, "hydrogen_bonds_accepted": 0, "angle_from_the_leaving_atom": 92}, {"atoms": "Si2–O11", "group": "OH", "length_ang": 1.645, "bond_order": 0.76, "charge": -0.89, "hydrogen_bonds_accepted": 0, "angle_from_the_leaving_atom": 123}], "other_changing_bonds": [{"atoms": "N6–H25", "length_ang": 1.308, "bond_order": 0.41}, {"atoms": "O9–H23", "length_ang": 1.549, "bond_order": 0.18}, {"atoms": "O10–H23", "length_ang": 1.026, "bond_order": 0.65}, {"atoms": "O10–H25", "length_ang": 1.215, "bond_order": 0.42}]}], "net_reaction": {"about": "That bond's reaction with the neutral reagent, between separate molecules in the continuum with no explicit water, each at 1 mol/L but for water, which is pure. Against eight measured equilibria, ωB97M-V's net reactions are 28 kJ/mol (109%) too favourable for the four in which HF replaces a borate's OH, and 6 (47%) off on average for the rest.", "smiles": "F[Si](F)(N[SiH3])N[SiH3] + O >> N[SiH3] + O[Si](F)(F)N[SiH3]", "free_energy_at_25_C_kJ_per_mol": {"ωB97M-V": -32.8, "PBE0-D3(BJ)": -29.5, "r²SCAN-D4": -36.4, "LC-ωPBE-D3(BJ)": -27.0, "CCSD(T)": -32.8, "ωB97M-V in C-PCM": -38.8}, "energy_without_thermal_terms_by_ωB97M-V_kJ_per_mol": -14.2}, "other_saddles_or_held_points": {"about": "These are the structures' own B3LYP-D4 energies, with no thermal terms, above the reactants' complex. None is on the paths above.", "list": [{"between": ["intermediate 6", "intermediate 4"], "is_a_saddle": true, "energy_kJ_per_mol": -53.4, "changing_bonds_ang": ["O–H 1.26", "O–H 1.15"]}, {"between": ["the products' complex", "intermediate 3"], "is_a_saddle": false, "energy_kJ_per_mol": 11.4, "changing_bonds_ang": ["Si–N 3.42"]}, {"between": ["the reactants' complex", "an adduct"], "is_a_saddle": true, "energy_kJ_per_mol": 26.3, "changing_bonds_ang": ["Si–O 2.85"]}]}, "starts_in_the_search": 9191, "series": ["SiF–NHSiH₃, with F or NHSiH₃ on the centre, in which what changes is the number of NHSiH₃ groups on the centre", "Si(NHSiH₃)F₂–NHSiH₃ with each etchant"], "structures_ang": {"the separate cluster": ["F 1.047 -1.564 2.110", "Si 0.684 -1.222 0.575", "F 1.247 -2.531 -0.185", "N -0.971 -1.162 0.260", "Si -2.126 0.134 0.426", "N 1.510 0.198 0.194", "Si 1.306 1.330 -1.116", "H -1.381 -2.060 -0.014", "H -3.137 -0.185 1.464", "H -2.832 0.370 -0.856", "H -1.376 1.348 0.819", "H 2.313 0.393 0.799", "H 1.155 2.708 -0.588", "H 0.088 0.936 -1.858", "H 2.475 1.307 -2.031"], "the reactants' complex": ["F 1.703 -0.142 1.191", "Si 1.183 -0.413 -0.321", "F 0.564 -1.902 -0.160", "N 2.545 -0.353 -1.309", "Si 2.705 -0.150 -3.036", "N -0.078 0.590 -0.789", "Si -0.080 2.205 -1.442", "O -1.992 -0.461 2.326", "O -0.240 1.370 2.743", "O -2.909 -0.141 -0.087", "O -0.708 -2.681 2.301", "H 3.429 -0.528 -0.823", "H 3.261 -1.374 -3.665", "H 3.609 0.985 -3.339", "H 1.354 0.118 -3.576", "H -1.022 0.235 -0.579", "H 1.326 2.596 -1.689", "H -0.845 2.250 -2.713", "H -0.703 3.160 -0.492", "H -1.299 0.276 2.502", "H -2.379 -0.322 1.397", "H -1.499 -1.362 2.324", "H -0.105 1.555 3.686", "H 0.611 1.022 2.423", "H -3.556 0.576 -0.188", "H -3.343 -0.932 -0.445", "H -0.248 -2.714 1.443", "H -1.283 -3.463 2.316"], "saddle 1": ["F -2.366 -1.306 1.481", "Si -0.877 -1.281 0.919", "F -0.331 -2.772 1.103", "N 0.175 -0.220 1.656", "Si 1.804 -0.437 2.271", "N -1.033 -1.144 -0.857", "Si -1.792 -2.482 -1.861", "O 0.021 3.121 0.312", "O -1.993 1.255 0.081", "O 1.503 -0.704 -1.618", "O 2.132 1.845 -0.989", "H -0.175 0.740 1.716", "H 1.816 -0.381 3.752", "H 2.666 0.645 1.743", "H 2.285 -1.758 1.814", "H -1.537 -0.244 -1.000", "H -0.797 -3.568 -1.890", "H -2.032 -1.886 -3.187", "H -3.036 -2.869 -1.171", "H 1.401 2.300 -0.511", "H -0.136 4.005 -0.058", "H 0.243 3.279 1.244", "H -1.362 2.008 0.161", "H -2.831 1.561 0.455", "H -0.037 -0.956 -1.236", "H 1.680 -0.818 -2.564", "H 2.866 1.826 -0.355", "H 1.742 0.240 -1.410"], "intermediate 1": ["F -0.209 -0.031 1.684", "Si 0.310 0.477 0.166", "F 0.814 0.834 -1.411", "N 0.613 2.073 0.683", "Si 1.206 3.412 -0.253", "N -1.369 0.029 -0.496", "Si -2.705 1.232 -0.158", "O -1.914 -2.550 0.686", "O 2.825 -1.505 -1.856", "O 0.726 -2.980 1.303", "O 1.390 -0.868 0.155", "H 0.437 2.265 1.668", "H 0.310 3.744 -1.388", "H 2.566 3.170 -0.796", "H 1.264 4.578 0.664", "H -1.643 -0.898 -0.092", "H -2.745 1.418 1.302", "H -2.342 2.463 -0.882", "H -3.944 0.623 -0.679", "H -2.507 -2.474 1.452", "H -2.341 -3.202 0.106", "H -1.310 -0.120 -1.513", "H 1.970 -1.094 -0.664", "H 3.324 -0.753 -2.216", "H 0.863 -2.991 2.264", "H -0.255 -2.953 1.170", "H 1.166 -1.742 0.707", "H 3.499 -2.157 -1.605"], "saddle 2": ["F -0.229 -0.021 1.725", "Si 0.324 0.452 0.199", "F 0.803 0.825 -1.392", "N 0.625 2.057 0.703", "Si 1.225 3.382 -0.245", "N -1.364 0.007 -0.468", "Si -2.671 1.257 -0.221", "O -1.926 -2.587 0.765", "O 2.877 -1.481 -1.854", "O 0.663 -2.958 1.212", "O 1.373 -0.885 0.207", "H 0.445 2.259 1.685", "H 0.326 3.725 -1.375", "H 2.579 3.126 -0.799", "H 1.305 4.554 0.664", "H -1.662 -0.892 -0.029", "H -2.746 1.511 1.227", "H -2.258 2.444 -0.990", "H -3.916 0.662 -0.747", "H -2.482 -2.531 1.560", "H -2.362 -3.245 0.198", "H -1.287 -0.194 -1.475", "H 1.950 -1.070 -0.599", "H 3.092 -0.715 -2.411", "H 0.855 -2.998 2.165", "H -0.336 -2.929 1.115", "H 1.059 -1.920 0.756", "H 3.737 -1.835 -1.575"], "intermediate 2": ["F -0.194 -2.264 0.906", "Si -0.700 -0.718 0.389", "F -1.048 0.874 -0.161", "N -1.929 -0.662 1.572", "Si -2.302 -1.849 2.780", "N 1.006 -0.079 0.827", "Si 1.145 1.628 1.465", "O -0.826 -1.251 -1.205", "O 0.518 0.066 -2.985", "O 2.698 0.018 -1.568", "O -0.483 2.342 -2.433", "H -2.498 0.183 1.591", "H -1.163 -2.106 3.697", "H -2.721 -3.150 2.199", "H -3.432 -1.307 3.577", "H 1.609 -0.136 -0.024", "H 1.169 2.531 0.303", "H 2.428 1.665 2.198", "H 0.007 1.863 2.369", "H 1.442 -0.739 1.484", "H -0.060 -0.501 -2.366", "H -0.693 -2.205 -1.317", "H 1.429 0.070 -2.539", "H 0.138 1.022 -2.881", "H 3.294 -0.733 -1.725", "H 3.262 0.808 -1.606", "H -0.847 2.033 -1.578", "H -1.252 2.597 -2.967"], "saddle 3": ["F 2.342 0.557 0.947", "Si 0.837 -0.001 0.856", "F 0.080 1.235 0.143", "N 0.350 -0.300 2.434", "Si 1.033 0.244 3.947", "N -1.969 -0.966 0.391", "Si -3.055 0.313 0.872", "O 1.397 0.636 -3.749", "O 2.617 -1.078 -2.412", "O 0.973 -1.234 -0.198", "O -0.822 0.981 -2.578", "H -0.477 -0.890 2.531", "H 1.992 -0.739 4.512", "H 1.741 1.523 3.713", "H -0.077 0.433 4.910", "H -2.056 -1.833 0.927", "H -2.689 0.748 2.241", "H -2.889 1.431 -0.085", "H -4.490 -0.083 0.885", "H 1.912 1.463 -3.738", "H -2.035 -1.212 -0.600", "H 0.488 0.817 -3.276", "H 1.930 -0.097 -3.194", "H 2.652 -1.935 -2.866", "H 2.075 -1.223 -1.601", "H 0.158 -1.706 -0.436", "H -1.353 1.712 -2.933", "H -0.665 1.204 -1.642"], "the products' complex": ["F -2.620 -1.867 -0.048", "Si -0.938 -1.739 -0.137", "F -1.047 -0.724 -1.418", "N 1.005 -1.560 -0.271", "Si 2.000 -1.917 1.195", "N -0.337 2.516 -0.423", "Si -2.075 2.309 -0.957", "O 1.686 0.954 -1.618", "O -0.819 -1.050 1.378", "O -0.717 -3.356 -0.424", "O 0.015 1.495 2.132", "H 1.239 -0.613 -0.627", "H 3.361 -2.251 0.720", "H 1.403 -3.067 1.900", "H 2.029 -0.700 2.025", "H -0.193 2.225 0.583", "H -2.718 3.609 -0.685", "H -2.046 1.994 -2.395", "H -2.640 1.233 -0.128", "H 1.298 -2.182 -1.035", "H 0.351 1.942 -0.968", "H -1.530 -3.882 -0.439", "H 0.946 1.487 2.402", "H -0.020 3.491 -0.502", "H 2.562 1.344 -1.468", "H -1.651 -1.032 1.877", "H -0.191 0.561 1.904", "H 1.647 0.781 -2.572"], "saddle 4": ["F -0.892 -2.274 1.576", "Si -0.846 -0.783 0.918", "F -2.378 -0.419 1.522", "N -1.438 -0.666 -0.764", "Si -3.193 -0.836 -1.103", "N 0.955 -1.213 0.283", "Si 2.253 -1.396 1.545", "O -0.651 1.511 -1.779", "O -0.140 0.490 1.719", "O 1.850 1.182 -1.291", "O 1.772 2.463 1.067", "H -0.915 -1.285 -1.395", "H -3.757 -2.015 -0.416", "H -3.877 0.410 -0.706", "H -3.282 -1.018 -2.570", "H 0.910 -2.079 -0.271", "H 1.625 -1.867 2.792", "H 3.209 -2.394 1.023", "H 2.891 -0.079 1.706", "H -1.051 0.504 -1.297", "H -0.879 1.527 -2.725", "H 1.301 3.308 1.009", "H -0.741 0.998 2.287", "H 1.096 1.815 1.361", "H 2.563 1.398 -1.911", "H 0.366 1.452 -1.709", "H 1.271 -0.484 -0.385", "H 1.978 1.751 -0.485"], "intermediate 3": ["F 1.913 -0.998 -0.038", "Si 0.347 -1.078 0.394", "F 0.083 -1.370 1.977", "N 0.404 0.806 0.778", "Si 1.268 1.364 2.276", "N 0.408 -2.992 0.114", "Si -1.199 -3.853 0.115", "O 1.656 2.171 -1.442", "O -0.860 -0.983 -0.681", "O -0.839 3.361 -1.488", "O -2.341 1.124 -1.163", "H 0.837 1.277 -0.045", "H 2.468 0.523 2.432", "H 0.326 1.212 3.401", "H 1.627 2.781 2.059", "H 0.875 -3.170 -0.786", "H -0.924 -5.248 0.519", "H -2.066 -3.177 1.096", "H -1.726 -3.787 -1.259", "H 1.910 1.627 -2.204", "H 2.447 2.690 -1.224", "H -2.954 1.299 -0.432", "H -0.558 1.171 0.805", "H -1.393 -0.149 -0.854", "H -1.004 3.824 -2.324", "H 0.083 3.022 -1.555", "H -1.825 1.965 -1.280", "H 1.037 -3.413 0.812"], "saddle 5": ["F -0.810 0.939 0.659", "Si 0.357 0.533 -0.423", "F 1.286 -0.716 -0.956", "N -1.025 -0.052 -1.595", "Si -1.952 1.221 -2.509", "N 1.636 0.795 0.976", "Si 3.380 0.387 0.669", "O 0.906 -0.889 3.187", "O -0.380 -1.771 0.967", "O 0.709 1.850 -1.344", "O -2.968 -1.516 0.036", "H -1.714 -0.610 -1.049", "H -3.176 0.550 -2.995", "H -1.113 1.667 -3.633", "H -2.282 2.303 -1.565", "H 1.335 0.245 1.817", "H 3.506 -1.078 0.761", "H 3.741 0.912 -0.661", "H 4.154 1.059 1.734", "H -0.630 -0.721 -2.269", "H 0.310 -1.336 2.542", "H 0.319 -0.477 3.838", "H -1.345 -1.833 0.791", "H 1.554 1.771 1.295", "H 1.284 2.557 -1.019", "H 0.007 -2.559 0.557", "H -3.480 -2.248 -0.342", "H -3.610 -0.983 0.531"], "intermediate 4": ["F 0.731 2.462 -0.920", "Si 0.833 0.798 -0.717", "F 2.206 0.687 -1.685", "N -0.223 0.522 -2.330", "Si -1.974 0.084 -2.158", "N 2.027 1.041 0.804", "Si 1.374 0.760 2.472", "O -2.183 -0.950 1.690", "O 0.958 -1.008 -0.504", "O -0.557 0.738 0.295", "O -0.432 -2.699 0.686", "H 0.248 -0.190 -2.902", "H -2.470 -0.144 -3.534", "H -2.674 1.227 -1.547", "H -2.063 -1.156 -1.371", "H 2.397 1.999 0.743", "H 0.819 -0.602 2.528", "H 2.534 0.882 3.385", "H 0.386 1.814 2.760", "H -0.144 1.381 -2.890", "H -2.065 -0.782 2.637", "H -1.618 -0.280 1.234", "H 0.336 -1.701 0.000", "H 2.854 0.448 0.657", "H -0.951 1.610 0.446", "H 1.681 -1.473 -0.954", "H -0.869 -3.283 0.047", "H -1.162 -2.185 1.129"], "saddle 6": ["F 0.876 0.932 1.141", "Si -0.022 0.447 -0.169", "F -0.720 -0.465 -1.395", "N 1.643 0.054 -1.013", "Si 1.690 -0.149 -2.823", "N 0.822 -2.216 0.796", "Si -0.135 -3.445 0.013", "O -1.378 3.639 1.219", "O -1.255 -0.032 0.907", "O -0.355 1.980 -0.731", "O -2.058 1.665 2.599", "H 2.324 0.762 -0.711", "H 0.850 0.908 -3.413", "H 1.220 -1.509 -3.131", "H 3.107 0.026 -3.205", "H 1.812 -2.447 0.914", "H -0.066 -4.779 0.672", "H -1.547 -2.999 0.019", "H 0.357 -3.598 -1.376", "H 1.959 -0.818 -0.563", "H -0.678 4.188 1.609", "H -0.956 3.160 0.462", "H -1.735 0.904 1.964", "H 0.470 -1.902 1.702", "H -0.895 2.044 -1.533", "H -1.994 -0.512 0.503", "H -1.778 2.562 2.110", "H -1.559 1.598 3.433"], "saddle 7": ["F -2.880 0.003 -1.508", "Si -1.687 -0.064 -0.428", "F -2.531 -0.378 0.935", "N -0.987 1.420 -0.018", "Si -1.111 2.295 1.484", "N -0.761 -1.513 -0.569", "Si -1.078 -2.987 0.351", "O 2.141 1.089 -1.786", "O 1.827 -0.772 -0.014", "O -0.444 0.331 -2.588", "O 2.076 0.073 2.379", "H -0.405 1.866 -0.724", "H -0.282 3.513 1.337", "H -0.602 1.491 2.626", "H -2.510 2.678 1.793", "H -0.496 -1.708 -1.538", "H -0.796 -2.725 1.779", "H -0.154 -4.016 -0.176", "H -2.478 -3.453 0.204", "H 2.914 0.993 -2.367", "H 2.016 -0.015 -0.667", "H 2.190 1.994 -1.434", "H 0.863 -1.052 -0.167", "H 1.913 -0.424 0.953", "H 0.476 0.645 -2.452", "H -0.866 1.002 -3.146", "H 1.225 0.331 2.773", "H 2.427 -0.617 2.966"], "intermediate 5": ["F -2.689 -0.130 1.814", "Si -1.314 -0.260 0.950", "F -1.099 -1.883 1.332", "N 0.158 0.222 1.671", "Si 1.329 -0.810 2.429", "N -1.498 -0.564 -0.758", "Si -1.745 -2.174 -1.426", "O 0.326 2.847 -0.839", "O -1.692 1.664 0.499", "O 0.751 0.480 -1.874", "O 2.870 -0.718 -1.113", "H 0.398 1.212 1.663", "H 2.448 0.063 2.864", "H 1.867 -1.833 1.495", "H 0.791 -1.523 3.614", "H -2.058 0.143 -1.241", "H -0.505 -2.970 -1.286", "H -2.045 -1.982 -2.865", "H -2.873 -2.899 -0.795", "H 3.518 -0.124 -0.699", "H 0.082 3.540 -1.476", "H 1.020 3.235 -0.281", "H -0.978 2.183 0.033", "H -2.006 2.213 1.237", "H -0.058 0.011 -1.458", "H 0.715 1.426 -1.522", "H 2.676 -1.387 -0.435", "H 1.609 0.018 -1.534"], "saddle 8": ["F 1.159 0.851 -2.538", "Si 1.188 0.824 -0.861", "F 2.604 1.623 -0.786", "N -0.319 1.600 -0.704", "Si -1.450 1.944 -1.978", "N 1.336 -0.951 -0.804", "Si 2.249 -1.838 0.449", "O -0.704 0.420 2.641", "O -2.493 -0.664 0.826", "O -1.001 -1.919 -0.840", "O 1.358 0.773 1.090", "H -0.648 1.830 0.231", "H -0.938 2.947 -2.944", "H -2.666 2.492 -1.326", "H -1.822 0.724 -2.737", "H 1.625 -1.279 -1.734", "H 1.395 -2.013 1.641", "H 2.544 -3.160 -0.150", "H 3.513 -1.153 0.790", "H -1.023 1.248 3.037", "H -1.368 -1.779 -1.730", "H -0.506 -0.164 3.393", "H -1.911 -0.288 1.528", "H -3.116 -1.247 1.286", "H -1.616 -1.429 -0.179", "H 0.072 -1.444 -0.809", "H 0.568 0.650 1.710", "H 1.971 1.405 1.500"], "intermediate 6": ["F 0.747 2.425 -0.909", "Si 0.840 0.743 -0.710", "F 2.219 0.682 -1.695", "N -0.230 0.520 -2.336", "Si -1.976 0.083 -2.159", "N 2.042 1.018 0.813", "Si 1.377 0.790 2.479", "O -2.103 -0.987 1.634", "O 0.927 -1.003 -0.496", "O -0.567 0.752 0.304", "O -0.439 -2.642 0.670", "H 0.240 -0.182 -2.920", "H -2.482 -0.150 -3.532", "H -2.679 1.227 -1.552", "H -2.071 -1.155 -1.370", "H 2.432 1.966 0.727", "H 0.794 -0.557 2.571", "H 2.530 0.910 3.402", "H 0.409 1.870 2.740", "H -0.150 1.391 -2.877", "H -2.000 -0.851 2.589", "H -1.578 -0.261 1.199", "H 0.182 -1.894 0.121", "H 2.853 0.400 0.681", "H -0.934 1.639 0.428", "H 1.669 -1.431 -0.946", "H -0.870 -3.222 0.019", "H -1.179 -2.083 1.125"], "saddle 9": ["F 2.420 0.555 -0.353", "Si 1.215 -0.606 -0.496", "F 1.501 -0.762 -2.103", "N -0.280 -1.896 -0.801", "Si -1.302 -1.675 -2.290", "N 1.938 -1.643 0.651", "Si 3.397 -1.345 1.552", "O 0.221 2.859 0.547", "O -2.422 3.065 0.925", "O 0.050 0.550 -0.099", "O -2.461 0.339 0.302", "H 0.143 -2.832 -0.856", "H -2.633 -2.245 -1.995", "H -0.627 -2.422 -3.367", "H -1.390 -0.235 -2.584", "H 1.482 -2.526 0.875", "H 3.593 -2.523 2.433", "H 3.302 -0.130 2.400", "H 4.587 -1.203 0.677", "H -0.872 -1.940 0.039", "H -0.746 3.070 0.692", "H 0.528 3.431 -0.178", "H -2.699 3.340 1.814", "H -0.943 0.368 0.065", "H 0.226 1.681 0.189", "H -2.909 3.647 0.317", "H -2.610 1.275 0.572", "H -2.709 -0.197 1.072"], "saddle 10": ["F 1.827 0.652 -0.018", "Si 0.442 0.630 -0.874", "F -0.183 1.897 0.074", "N 1.247 -0.804 -1.949", "Si 0.503 -1.198 -3.565", "N -0.803 -0.481 -0.232", "Si -2.387 0.182 0.313", "O 0.227 2.358 2.788", "O 1.111 -0.111 3.479", "O 0.258 -1.739 1.679", "O 0.264 1.451 -2.288", "H 1.338 -1.656 -1.379", "H 1.009 -0.220 -4.541", "H 0.938 -2.570 -3.902", "H -0.961 -1.139 -3.385", "H -0.152 2.326 -2.242", "H -3.298 -0.983 0.347", "H -2.880 1.190 -0.648", "H -2.219 0.746 1.664", "H 2.223 -0.519 -2.109", "H 0.095 2.289 1.822", "H 0.899 3.048 2.901", "H 0.567 -1.104 2.423", "H 0.780 -0.308 4.368", "H -0.270 -1.113 0.781", "H -0.387 -2.352 2.071", "H -0.982 -1.282 -0.849", "H 0.795 0.809 3.273"]}, "run_times": ["search by a learned potential (OrbMol-v2) plus a model of solvation (28 atoms): 735 s on 32 vCPUs (Intel Xeon).", "convergence of saddles, with the descents to their ends, by B3LYP-D4 in C-PCM water, in PySCF, 14 runs (28 atoms): 431 to 955 s each on 8 vCPUs (AMD EPYC, Intel Xeon).", "relaxation of the lowest candidates by B3LYP-D4 in C-PCM water, in PySCF, 12 runs (28 atoms): 45 to 502 s each on 8 vCPUs (AMD EPYC, Intel Xeon).", "vibrations by B3LYP-D4 in C-PCM water, in PySCF, 18 runs (28 atoms): 399 to 950 s each on 32 vCPUs (AMD EPYC, Intel Xeon).", "def2-TZVPD single points in PySCF, in four functionals in SMD water, and in ωB97M-V also in C-PCM and a vacuum, 26 runs (3 to 28 atoms): 18 to 1,595 s each on 4 vCPUs (AMD EPYC, Intel Xeon).", "search by a learned potential (OrbMol-v2) plus a model of solvation, 4 runs (11 to 15 atoms): 67 to 310 s each on 16 vCPUs (AMD EPYC, Intel Xeon).", "relaxation of the lowest candidates by B3LYP-D4 in C-PCM water, in PySCF, 5 runs (3 to 15 atoms): 17 to 218 s each on 4 vCPUs (AMD EPYC).", "vibrations by B3LYP-D4 in C-PCM water, in PySCF (15 atoms): 170 s on 16 vCPUs (AMD EPYC).", "vibrations by B3LYP-D4 in C-PCM water, in PySCF, 4 runs (3 to 13 atoms): 7 to 187 s each on 4 vCPUs (AMD EPYC, Intel Xeon).", "search by a learned potential (OrbMol-v2) plus a model of solvation, 2 runs (3 to 7 atoms): 10 to 22 s each on 4 vCPUs (AMD EPYC)."]}